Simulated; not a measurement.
{"formula": "NaCdPO4", "space_group": "Pnma", "property": "phonon spectrum", "method": {"name": "harmonic phonons by finite displacements in r²SCAN", "program": "The DFT code for the forces and phonopy 4.13 for the interpolation, with our own scripts for the force constants and sums", "known_error": "In our tests of r²SCAN on insulators without moments, the highest optical frequency at Γ, without any longitudinal shift, was typically 1.3% from the measured one (91 crystals) and the entropy at 298 K 1.2% (62), with nine in ten within about 6 and 4%, but one soft polar mode was 30% too low."}, "notes": ["The force constants are from frozen waves at 8 distinct wavevectors, on a superlattice that is at least 10 Å across.", "The LO–TO splitting is from Born charges and ε∞ found by perturbation theory with r²SCAN.", "The optical frequencies at Γ are without the shift of the longitudinal modes.", "The sums over the modes are given whether or not the crystal survives to each temperature, and leave out anharmonicity and thermal expansion.", "An instability between the calculated wavevectors could be missed, as could a weak one to a uniform strain.", "The Debye temperature is that of a Debye spectrum with the same mean frequency, and can lie far from the usual one, which rests on the sound waves.", "The dispersion's lines are in the reciprocal axes of the conventional cell, and run from Γ up to the wave that doubles the primitive cell. A point with * is interpolated, which is least sure for the lowest branches, and can make a real mode imaginary. At ζ = 0 the longitudinal modes have their shift for that direction.", "Wavevectors q are in the reciprocal axes of the conventional cell.", "The remaining notes are on the crystal's structure and ground state.", "The gap in r²SCAN is typically 20 to 30% too narrow, by our tests."], "values": {"has_imaginary_modes": false, "highest_frequency_cm-1": 1131, "optical_frequencies_at_gamma_cm-1": [67, 72, 77, 103, 105, 108, 114, 114, 117, 117, 121, 130, 136, 140, 143, 144, 149, 158, 174, 174, 174, 180, 189, 189, 201, 201, 205, 209, 211, 228, 233, 233, 246, 251, 257, 259, 267, 274, 280, 281, 286, 295, 299, 310, 314, 394, 406, 412, 421, 450, 451, 472, 484, 529, 530, 555, 559, 561, 561, 562, 574, 600, 604, 606, 613, 928, 930, 933, 935, 936, 939, 974, 980, 992, 1007, 1015, 1036, 1043, 1058, 1064, 1112], "highest_longitudinal_frequency_at_gamma_cm-1": 1131, "frequencies_at_zone_boundary_cm-1": {"q = (1/2, 0, 0)": [42, 42, 48, 48, 79, 79, 90, 90, 101, 101, 118, 118, 123, 123, 131, 131, 138, 138, 157, 157, 166, 166, 175, 175, 184, 184, 191, 191, 206, 206, 217, 217, 228, 228, 251, 251, 253, 253, 273, 273, 281, 281, 289, 289, 297, 297, 314, 314, 399, 399, 418, 418, 450, 450, 478, 478, 530, 530, 560, 560, 561, 561, 572, 572, 602, 602, 614, 614, 930, 930, 935, 935, 936, 936, 977, 977, 998, 998, 1041, 1041, 1059, 1059, 1112, 1112], "q = (0, 1/2, 0)": [69, 69, 71, 71, 90, 90, 90, 90, 99, 99, 119, 119, 144, 144, 149, 149, 153, 153, 159, 159, 164, 164, 165, 165, 184, 184, 190, 190, 214, 214, 216, 216, 226, 226, 226, 226, 235, 235, 271, 271, 272, 272, 280, 280, 306, 306, 318, 318, 407, 407, 410, 410, 461, 461, 468, 468, 541, 541, 550, 550, 565, 565, 567, 567, 606, 606, 607, 607, 930, 930, 931, 931, 954, 954, 985, 985, 1025, 1025, 1035, 1035, 1055, 1055, 1073, 1073], "q = (0, 0, 1/2)": [69, 69, 84, 84, 84, 84, 89, 89, 91, 91, 103, 103, 130, 130, 132, 132, 157, 157, 158, 158, 172, 172, 175, 175, 192, 192, 192, 192, 194, 194, 200, 200, 226, 226, 228, 228, 248, 248, 255, 255, 266, 266, 277, 277, 299, 299, 321, 321, 406, 406, 426, 426, 464, 464, 491, 491, 529, 529, 553, 553, 558, 558, 558, 558, 605, 605, 616, 616, 929, 929, 935, 935, 953, 953, 958, 958, 998, 998, 1035, 1035, 1081, 1081, 1107, 1107], "q = (1/2, 1/2, 0)": [72, 72, 72, 72, 83, 83, 83, 83, 119, 119, 119, 119, 145, 145, 145, 145, 157, 157, 157, 157, 161, 161, 161, 161, 188, 188, 188, 188, 210, 210, 210, 210, 221, 221, 221, 221, 260, 260, 260, 260, 279, 279, 279, 279, 312, 312, 312, 312, 409, 409, 409, 409, 465, 465, 465, 465, 544, 544, 544, 544, 567, 567, 567, 567, 607, 607, 607, 607, 931, 931, 931, 931, 964, 964, 964, 964, 1033, 1033, 1033, 1033, 1065, 1065, 1065, 1065], "q = (1/2, 0, 1/2)": [73, 73, 75, 75, 81, 81, 85, 85, 90, 90, 118, 118, 126, 126, 134, 134, 156, 156, 156, 156, 175, 175, 176, 176, 192, 192, 192, 192, 193, 193, 208, 208, 221, 221, 228, 228, 248, 248, 257, 257, 266, 266, 270, 270, 299, 299, 322, 322, 407, 407, 426, 426, 467, 467, 489, 489, 529, 529, 554, 554, 558, 558, 558, 558, 606, 606, 615, 615, 929, 929, 936, 936, 953, 953, 958, 958, 1006, 1006, 1026, 1026, 1080, 1080, 1109, 1109], "q = (1/2, 1/2, 1/2)": [76, 76, 76, 76, 101, 101, 101, 101, 123, 123, 123, 123, 143, 143, 143, 143, 152, 152, 152, 152, 172, 172, 172, 172, 188, 188, 188, 188, 191, 191, 191, 191, 225, 225, 225, 225, 240, 240, 240, 240, 286, 286, 286, 286, 299, 299, 299, 299, 418, 418, 418, 418, 477, 477, 477, 477, 542, 542, 542, 542, 559, 559, 559, 559, 608, 608, 608, 608, 931, 931, 931, 931, 966, 966, 966, 966, 1017, 1017, 1017, 1017, 1090, 1090, 1090, 1090], "q = (0, 1/2, 1/2)": [83, 83, 84, 84, 100, 100, 108, 108, 111, 111, 125, 125, 131, 131, 139, 139, 148, 148, 159, 159, 173, 173, 177, 177, 183, 183, 186, 186, 191, 191, 193, 193, 226, 226, 228, 228, 232, 232, 253, 253, 278, 278, 293, 293, 294, 294, 302, 302, 418, 418, 419, 419, 475, 475, 479, 479, 539, 539, 545, 545, 558, 558, 560, 560, 606, 606, 610, 610, 931, 931, 932, 932, 963, 963, 968, 968, 1005, 1005, 1032, 1032, 1084, 1084, 1095, 1095]}, "dispersion_cm-1": {"(ζ, 0, 0)": {"ζ = 0": [0, 0, 0, 68, 72, 77, 103, 105, 108, 114, 114, 117, 118, 122, 130, 136, 140, 143, 144, 149, 158, 174, 174, 179, 180, 189, 189, 201, 201, 205, 211, 219, 228, 233, 246, 251, 257, 259, 262, 274, 280, 281, 286, 293, 295, 299, 314, 315, 394, 406, 412, 421, 450, 451, 472, 484, 529, 530, 559, 561, 561, 562, 569, 574, 600, 604, 613, 614, 929, 930, 933, 935, 936, 939, 974, 980, 992, 1007, 1036, 1043, 1058, 1061, 1112, 1113], "ζ = 1/4*": [22, 25, 39, 58, 69, 80, 101, 102, 103, 109, 115, 118, 121, 122, 127, 134, 134, 146, 153, 153, 159, 172, 175, 177, 181, 187, 190, 196, 203, 207, 213, 218, 228, 231, 247, 251, 256, 256, 267, 276, 278, 284, 285, 292, 296, 298, 314, 314, 395, 403, 415, 420, 450, 451, 474, 483, 529, 530, 559, 561, 561, 561, 570, 573, 601, 603, 613, 614, 929, 930, 934, 935, 936, 938, 975, 980, 993, 1004, 1038, 1043, 1059, 1060, 1112, 1113], "ζ = 1/2": [42, 42, 48, 48, 79, 79, 90, 90, 101, 101, 118, 118, 123, 123, 131, 131, 138, 138, 157, 157, 166, 166, 175, 175, 184, 184, 191, 191, 206, 206, 217, 217, 228, 228, 251, 251, 253, 253, 273, 273, 281, 281, 289, 289, 297, 297, 314, 314, 399, 399, 418, 418, 450, 450, 478, 478, 530, 530, 560, 560, 561, 561, 572, 572, 602, 602, 614, 614, 930, 930, 935, 935, 936, 936, 977, 977, 998, 998, 1041, 1041, 1059, 1059, 1112, 1112]}, "(0, ζ, 0)": {"ζ = 0": [0, 0, 0, 68, 72, 77, 103, 105, 108, 114, 115, 117, 117, 121, 130, 136, 140, 143, 149, 153, 158, 174, 174, 179, 189, 189, 189, 201, 205, 207, 209, 211, 228, 233, 233, 246, 251, 257, 259, 267, 277, 280, 281, 286, 295, 310, 314, 331, 394, 406, 412, 422, 450, 451, 472, 484, 529, 549, 555, 559, 561, 561, 562, 574, 600, 604, 606, 613, 928, 930, 935, 936, 939, 974, 980, 992, 1007, 1015, 1035, 1036, 1043, 1058, 1064, 1112], "ζ = 1/4*": [36, 37, 70, 77, 81, 81, 94, 96, 101, 104, 113, 120, 128, 135, 141, 143, 149, 152, 156, 157, 162, 162, 168, 169, 177, 191, 195, 198, 207, 210, 213, 216, 227, 228, 232, 232, 242, 251, 259, 275, 275, 275, 279, 289, 298, 311, 312, 326, 398, 408, 412, 417, 454, 456, 469, 479, 531, 549, 553, 553, 563, 564, 564, 572, 603, 605, 606, 611, 928, 929, 933, 934, 946, 964, 982, 989, 1017, 1023, 1032, 1036, 1048, 1059, 1061, 1099], "ζ = 1/2": [69, 69, 71, 71, 90, 90, 90, 90, 99, 99, 119, 119, 144, 144, 149, 149, 153, 153, 159, 159, 164, 164, 165, 165, 184, 184, 190, 190, 214, 214, 216, 216, 226, 226, 226, 226, 235, 235, 271, 271, 272, 272, 280, 280, 306, 306, 318, 318, 407, 407, 410, 410, 461, 461, 468, 468, 541, 541, 550, 550, 565, 565, 567, 567, 606, 606, 607, 607, 930, 930, 931, 931, 954, 954, 985, 985, 1025, 1025, 1035, 1035, 1055, 1055, 1073, 1073]}, "(0, 0, ζ)": {"ζ = 0": [0, 0, 0, 68, 72, 77, 103, 105, 108, 114, 114, 117, 117, 121, 130, 136, 143, 144, 148, 149, 162, 174, 174, 174, 179, 189, 189, 201, 201, 205, 209, 217, 228, 233, 246, 251, 251, 257, 259, 267, 274, 280, 286, 289, 295, 299, 310, 347, 394, 406, 412, 421, 450, 451, 474, 484, 529, 530, 555, 559, 561, 561, 562, 574, 604, 606, 613, 623, 928, 931, 933, 935, 936, 939, 974, 980, 992, 1007, 1015, 1043, 1058, 1064, 1099, 1131], "ζ = 1/4*": [47, 52, 65, 72, 76, 83, 97, 98, 100, 102, 103, 111, 120, 128, 129, 147, 152, 159, 161, 163, 164, 166, 166, 168, 180, 187, 193, 195, 197, 199, 205, 209, 223, 224, 238, 243, 248, 256, 261, 265, 266, 269, 281, 285, 291, 301, 317, 335, 400, 407, 419, 424, 457, 459, 482, 488, 529, 530, 554, 557, 559, 560, 562, 562, 601, 606, 614, 623, 929, 930, 935, 936, 939, 944, 967, 973, 994, 1003, 1019, 1049, 1069, 1083, 1087, 1123], "ζ = 1/2": [69, 69, 84, 84, 84, 84, 89, 89, 91, 91, 103, 103, 130, 130, 132, 132, 157, 157, 158, 158, 172, 172, 175, 175, 192, 192, 192, 192, 194, 194, 200, 200, 226, 226, 228, 228, 248, 248, 255, 255, 266, 266, 277, 277, 299, 299, 321, 321, 406, 406, 426, 426, 464, 464, 491, 491, 529, 529, 553, 553, 558, 558, 558, 558, 605, 605, 616, 616, 929, 929, 935, 935, 953, 953, 958, 958, 998, 998, 1035, 1035, 1081, 1081, 1107, 1107]}}, "density_of_states": {"bin_width_cm-1": 100, "percent_of_modes": [10, 25, 19, 4, 9, 10, 5, 0, 0, 10, 8, 1]}, "mean_frequency_cm-1": 418, "mean_frequency_by_element_cm-1": {"Na": 203, "Cd": 129, "P": 631, "O": 491}, "debye_temperature_of_the_mean_frequency_K": 802, "widest_gap_cm-1": 305, "branch_groups": [{"branches": 48, "range_cm-1": [0, 347], "kinetic_energy_percent": {"O": 42, "Cd": 25, "Na": 25}}, {"branches": 4, "range_cm-1": [394, 426], "kinetic_energy_percent": {"O": 98}}, {"branches": 4, "range_cm-1": [450, 492], "kinetic_energy_percent": {"O": 98}}, {"branches": 8, "range_cm-1": [529, 574], "kinetic_energy_percent": {"O": 76, "P": 23}}, {"branches": 4, "range_cm-1": [600, 623], "kinetic_energy_percent": {"O": 80, "P": 19}}, {"branches": 16, "range_cm-1": [928, 1131], "kinetic_energy_percent": {"O": 68, "P": 32}}], "zero_point_energy_meV_per_atom": 77.8, "vibrational_free_energy_meV_per_atom": {"50 K": 78, "100 K": 76, "200 K": 66, "298 K": 49, "600 K": -38, "1000 K": -206}, "vibrational_entropy_J_per_K_mol_atoms": {"50 K": 1.5, "100 K": 5.6, "200 K": 13.6, "298 K": 20.0, "600 K": 34.2, "1000 K": 46.0}, "isochoric_heat_capacity_J_per_K_mol_atoms": {"50 K": 3.4, "100 K": 8.6, "200 K": 14.5, "298 K": 17.8, "600 K": 22.2, "1000 K": 23.8}, "isochoric_specific_heat_at_298_K_J_per_g_K": 0.54, "mean_on_site_force_constant_N_per_m": {"Na": 64, "Cd": 143, "P": 978, "O": 317}, "rms_displacement_along_one_axis_at_298_K_Å": {"Na": 0.117, "Cd": 0.085, "P": 0.075, "O": 0.098}, "rms_displacement_along_one_axis_at_0_K_Å": {"Na": 0.065, "Cd": 0.038, "P": 0.041, "O": 0.059}, "rms_displacement_by_axis_at_298_K_Å": {"Na": {"a": 0.135, "b": 0.111, "c": 0.103}, "Cd": {"a": 0.081, "b": 0.084, "c": 0.09}, "P": {"a": 0.076, "b": 0.077, "c": 0.071}, "O": {"a": 0.101, "b": 0.101, "c": 0.091}}}, "structure": {"cell": {"a": 10.859, "b": 6.512, "c": 5.042}, "sites": [["Na", "4a", 0, 0, 0], ["Cd", "4c", 0.2149, 0.25, 0.4824], ["P", "4c", 0.3975, 0.25, 0.9302], ["O", "4c", 0.0306, 0.25, 0.677], ["O", "4c", 0.3946, 0.25, 0.2339], ["O", "8d", 0.1698, 0.5615, 0.3064]], "relaxed_in": "r²SCAN", "starting_structure": "a measured one from the Crystallography Open Database"}, "ground_state": {"method": "r²SCAN", "program": "dft", "energy_above_hull_meV_per_atom": 0, "magnetic_order": "none"}, "notes_on_the_results": {"notes": ["The zone's boundary is listed only where a wave doubles the cell. The softest mode there has 53% of its kinetic energy on Cd, 25% on O, 12% on P and 10% on Na, and moves the atoms mostly along b.", "The remaining notes are on the crystal's structure and ground state.", "The crystal's relaxation began in space group Pna2_1 with 28 atoms in the primitive cell, and ended within 0.03 Å of the higher symmetry of space group Pnma."]}, "run_times": {"this_property": ["r²SCAN single point (28 atoms, 32 k-points): 20 s on 4 vCPUs (Intel Xeon).", "r²SCAN single point, 112 runs: from 7 s (28 atoms, 32 k-points) to 28 s (56 atoms, 16 k-points) on 16 vCPUs, summing to 32 min.", "r²SCAN DFPT permittivity and Born charges with their ground state (28 atoms, 36 k-points, further k-points of its own for the field's response): 31 s on 16 vCPUs (AMD EPYC).", "phonopy, phonon spectrum and thermal properties from given force constants (28 atoms): 5 s on 4 vCPUs (AMD EPYC).", "phonopy, phonon density of states from given force constants (28 atoms): 2 s on 4 vCPUs (AMD EPYC).", "phonopy, phonon dispersion from given force constants (28 atoms): 2 s on 4 vCPUs (AMD EPYC).", "Together these used 8.6 vCPU-hours."]}}